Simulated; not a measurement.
{"formula": "CeSc2I6", "space_group": "C2/m", "property": "altermagnetism and spin splitting", "method": {"name": "r²SCAN+rVV10", "program": "dft", "known_error": "Its classing of a given order agreed with a second analysis for all 137 antiferromagnets in our tests, so it is as sure as the calculated order and structure."}, "notes": ["The values leave out spin–orbit coupling.", "The remaining notes are on the crystal's structure and ground state.", "r²SCAN leaves the 4f electron of trivalent Ce at the Fermi level, which can make an insulator a metal. A partly filled 4f shell has several states in r²SCAN, and a calculation can end in one that is up to 0.1 eV per atom above the lowest.", "Beside the open 4f shell of trivalent Ce, Eu or Yb, the gap in r²SCAN+rVV10 usually opens at the 4f levels, and was 4 to 8 times too narrow in our tests on five oxides.", "r²SCAN+rVV10 can choose the wrong magnetic order, or give one to a crystal that really has none."], "caution": "The crystal's structure or ground state is in some doubt; see the notes after the results.", "structure": {"cell": {"a": 15.108, "b": 4.085, "c": 11.893, "beta": 119.02}, "sites": [["Ce", "2a", 0, 0, 0], ["Sc", "4i", 0.3484, 0, 0.6926], ["I", "4i", -0.002, 0, 0.2689], ["I", "4i", 0.3163, 0, 0.4165], ["I", "4i", 0.3147, 0, 0.9131]], "relaxed_in": "r²SCAN+rVV10", "starting_structure": "a calculated one from the Alexandria database"}, "values": {"is_altermagnet": false, "largest_spin_moment_within_a_sphere_μB": 1.5}, "ground_state": {"method": "r²SCAN+rVV10", "program": "dft", "energy_above_hull_meV_per_atom": 35, "magnetic_order": "antiferromagnetic"}, "notes_on_the_results": {"notes": ["In the calculated order, Sc spins are parallel out to 4.09 Å, and opposed in all of the Sc–Sc pairs at 4.56 Å and in none at 6.48 Å. In the calculated order, Ce spins are parallel out to 4.09 Å, and opposed in all of the Ce–Ce pairs at 7.83 Å and in none at 8.17 Å. The real crystal's pattern can be another.", "It isn't an altermagnet, since a translation takes one spin's atoms to the other's, which makes the two spins' bands the same at every k-point. None of the orders that were searched is one.", "The remaining notes are on the crystal's structure and ground state.", "The ground state's band edges weren't searched for again with spin–orbit coupling, so its gap with that may be too wide."]}}